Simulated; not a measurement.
{"formula": "NaInGa2Br8", "space_group": "P-3", "property": "electric field gradients and quadrupole couplings", "method": {"name": "r²SCAN+rVV10", "program": "dft", "known_error": "In our tests on 74 crystals, 83 quadrupole couplings of various elements lay typically 10% from the measured ones, and within 25% four times in five, though small ones can be far off."}, "notes": ["The gradients are for atoms at rest. Vzz is the tensor's principal value of largest size. A coupling is the size of eQVzz/h, for the isotope's tabulated quadrupole moment Q (Stone, IAEA, INDC(NDS)-0833, 2021). A site's number counts its element's sites in the structure's order.", "Spin–orbit coupling is left out, which can move the gradients at and beside In. In our tests it moved some heavy elements' by next to nothing, and Bi's in Bi₂Se₃ by over half.", "The remaining notes are on the crystal's structure and ground state.", "The gap of a halide in r²SCAN+rVV10 is typically 25 to 35% too narrow, by our tests."], "structure": {"cell": {"a": 6.656, "c": 9.758}, "sites": [["Na", "1a", 0, 0, 0], ["In", "1b", 0, 0, 0.5], ["Ga", "2d", "1/3", "2/3", 0.2598], ["Br", "2d", "1/3", "2/3", 0.4983], ["Br", "6g", -0.0051, 0.3361, 0.1867]], "relaxed_in": "r²SCAN+rVV10", "starting_structure": "a calculated one from the Alexandria database"}, "values": {"sites": {"Na": {"Vzz_1e21_V_per_m2": -0.2, "asymmetry": 0.0, "isotope": "23Na", "quadrupole_coupling_size_MHz": 0.513, "highest_NQR_line_MHz": 0.257}, "In": {"Vzz_1e21_V_per_m2": -0.06, "asymmetry": 0.0, "isotope": "115In", "quadrupole_coupling_size_MHz": 1.12, "highest_NQR_line_MHz": 0.186}, "Ga": {"Vzz_1e21_V_per_m2": -0.51, "asymmetry": 0.0, "isotope": "69Ga", "quadrupole_coupling_size_MHz": 2.11, "highest_NQR_line_MHz": 1.05}, "Br1": {"Vzz_1e21_V_per_m2": 35.7, "asymmetry": 0.0, "Vzz_axis": "along c (towards a neighbouring Ga)", "isotope": "79Br", "quadrupole_coupling_size_MHz": 266, "highest_NQR_line_MHz": 133}, "Br2": {"Vzz_1e21_V_per_m2": 36.5, "asymmetry": 0.05, "Vzz_axis": "towards a neighbouring Ga", "isotope": "79Br", "quadrupole_coupling_size_MHz": 272, "highest_NQR_line_MHz": 136}}}, "ground_state": {"method": "r²SCAN+rVV10", "program": "dft", "energy_above_hull_meV_per_atom": 11, "magnetic_order": "none"}, "notes_on_the_results": {"notes": ["By Löwdin's projections, Br1's p orbital along the axis of Vzz holds 1.56 electrons, and the two across it 1.88 each on average; Br2's p orbital along the axis of Vzz holds 1.57 electrons, and the two across it 1.90 each on average. These counts move charge from anions to cations, so they compare only between sites with like neighbours, and to about 0.03 electron. In our tests such counts followed large changes of a gradient, but not always those of about 10%."]}, "run_times": {"this_property": ["r²SCAN+rVV10 single point with electric field gradients (12 atoms, 150 k-points): 18 s on 16 vCPUs (Intel Xeon).", "r²SCAN+rVV10 single point (12 atoms, 150 k-points): 16 s on 16 vCPUs (Intel Xeon).", "Together these used 9.1 vCPU-minutes."]}}